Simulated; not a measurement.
{"series": "Hf0.5Zr0.5O2 with 1 X on cation sites and 1 anion vacancy, in a cell of 32 formula units, as a (111) film at +1% strain", "what_changes": "the element X", "about": "These values are gathered from the members' own records, and the series may have further members that aren't given here. A pair of members is compared in the methods that have both. The methods disagree on it if two put it in opposite orders, each by more than any stated margin, and it's otherwise too close to tell if one is within that margin. Signs are counted likewise. A percentage is null where the mean size is within the margin. Agreement between methods doesn't show that they're right.", "quantities": [{"quantity": "the monoclinic (P2₁/c) phase's energy over that of the polar phase in the film's named orientation, in meV per formula unit"}, {"quantity": "the tetragonal (P4₂/nmc) phase's energy over that of the polar phase in the film's named orientation, in meV per formula unit"}, {"quantity": "the best-oriented polar phase's energy over that of the polar phase in the film's named orientation, in meV per formula unit"}, {"quantity": "the polar phase's gap, in eV", "methods_and_checks": ["DFT, from structures that the learned potential PET-MAD proposed. Each semilocal functional has its own relaxations, and any other method is a single point on those of r²SCAN+rVV10. A film is a bulk cell, strained from its own composition's stress-free polar phase. The gap counts a defect's level. The nearest checks against measurements follow. The HSE06 gap, against a film of Hf0.5Zr0.5O2: 6% too high on 1 value (mark 10%). This met our marks."], "agreement": {"margin": 0.03, "all methods": {"on_each_pair's_order": {"agree": 5, "disagree": 0, "too_close_to_tell": 1}}, "r²SCAN against r²SCAN+rVV10": {"on_each_pair's_order": {"agree": 6, "disagree": 0}, "mean_difference": 0.0475, "mean_absolute_difference_as_percent_of_the_mean_size": 1.2}, "PBEsol against r²SCAN+rVV10": {"on_each_pair's_order": {"agree": 5, "disagree": 0, "too_close_to_tell": 1}, "mean_difference": -0.453, "mean_absolute_difference_as_percent_of_the_mean_size": 11.1}, "LDA against r²SCAN+rVV10": {"on_each_pair's_order": {"agree": 5, "disagree": 0, "too_close_to_tell": 1}, "mean_difference": -0.473, "mean_absolute_difference_as_percent_of_the_mean_size": 11.5}, "HSE06 against r²SCAN+rVV10": {"on_each_pair's_order": {"agree": 6, "disagree": 0}, "mean_difference": 1.12, "mean_absolute_difference_as_percent_of_the_mean_size": 27.4}}}, {"quantity": "the barrier to uniform reversal by the tetragonal structure, in meV per formula unit"}, {"quantity": "the barrier to uniform reversal across the cation planes, in meV per formula unit"}, {"quantity": "the barrier on the lowest free path found, in meV per formula unit"}, {"quantity": "the polarisation that reverses by the tetragonal structure, in μC/cm²", "methods_and_checks": ["DFT, from structures that the learned potential PET-MAD proposed. Each semilocal functional has its own relaxations, and any other method is a single point on those of r²SCAN+rVV10. A film is a bulk cell, strained from its own composition's stress-free polar phase. The nearest checks against measurements follow, for r²SCAN+rVV10. The polarisation by the tetragonal route, against spontaneous ones inferred from Y-doped HfO2 films: 12% off on 3 values (mark 20%). This met our marks. That polarisation, against √3 times the remanent one of (111) HfO2 films with Ce, Y or Zr: 2.1 times as large on 5 values (mark 20%); the changes are 46% off; 2 of 2 go the right way. This missed our marks. A remanent value counts only the part of a film that is polar and switches."], "agreement": {"margin": 0.3, "all methods": {"on_each_pair's_order": {"agree": 2, "disagree": 0, "too_close_to_tell": 1}}, "r²SCAN against r²SCAN+rVV10": {"on_each_pair's_order": {"agree": 2, "disagree": 0, "too_close_to_tell": 1}, "mean_difference": -1.8, "mean_absolute_difference_as_percent_of_the_mean_size": 3.9}, "PBEsol against r²SCAN+rVV10": {"on_each_pair's_order": {"agree": 2, "disagree": 0, "too_close_to_tell": 1}, "mean_difference": 0.733, "mean_absolute_difference_as_percent_of_the_mean_size": 1.6}, "LDA against r²SCAN+rVV10": {"on_each_pair's_order": {"agree": 2, "disagree": 0, "too_close_to_tell": 1}, "mean_difference": 2.67, "mean_absolute_difference_as_percent_of_the_mean_size": 5.7}}}, {"quantity": "the polarisation that reverses across the cation planes, in μC/cm²", "methods_and_checks": ["DFT, from structures that the learned potential PET-MAD proposed. Each semilocal functional has its own relaxations, and any other method is a single point on those of r²SCAN+rVV10. A film is a bulk cell, strained from its own composition's stress-free polar phase. The nearest checks against measurements follow, for r²SCAN+rVV10. The polarisation by the tetragonal route, against spontaneous ones inferred from Y-doped HfO2 films: 12% off on 3 values (mark 20%). This met our marks. That polarisation, against √3 times the remanent one of (111) HfO2 films with Ce, Y or Zr: 2.1 times as large on 5 values (mark 20%); the changes are 46% off; 2 of 2 go the right way. This missed our marks. A remanent value counts only the part of a film that is polar and switches."], "agreement": {"margin": 0.3, "all methods": {"on_each_pair's_order": {"agree": 5, "disagree": 0, "too_close_to_tell": 1}}, "r²SCAN against r²SCAN+rVV10": {"on_each_pair's_order": {"agree": 5, "disagree": 0, "too_close_to_tell": 1}, "mean_difference": 1.37, "mean_absolute_difference_as_percent_of_the_mean_size": 2.1}, "PBEsol against r²SCAN+rVV10": {"on_each_pair's_order": {"agree": 5, "disagree": 0, "too_close_to_tell": 1}, "mean_difference": -0.225, "mean_absolute_difference_as_percent_of_the_mean_size": 0.3}, "LDA against r²SCAN+rVV10": {"on_each_pair's_order": {"agree": 5, "disagree": 0, "too_close_to_tell": 1}, "mean_difference": -0.425, "mean_absolute_difference_as_percent_of_the_mean_size": 0.6}}}]}